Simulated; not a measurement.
{"formula": "La2O2(CO3)", "space_group": "Ama2", "property": "Seebeck coefficient against doping and temperature", "of": {"carriers": "electrons"}, "method": {"name": "Boltzmann equation at a constant relaxation time, on r²SCAN's bands with spin–orbit coupling", "program": "The DFT code and BoltzTraP2 26.3.1", "known_error": "In our only tests with gaps over 1 eV in r²SCAN, on three oxides and TiCoSb, whose gaps reach 2.2 eV, it fell short of all 14 measured coefficients, typically by a third. Our checks add no k-points between the lines that a note describes, so a value can occasionally be off by several times what they show, above all where many bands cross near an edge, as in a supercell."}, "notes": ["Each mass is that of one parabolic band with as many electrons and the same conductivity or Seebeck coefficient.", "The values without an axis are for grains of all orientations side by side.", "While one sign of carrier conducts, the coefficient depends on how the relaxation time changes with energy, and not on its length. The second set of values has scattering in proportion to the density of states, which in doped crystals missed measurements by more, nearly always falling short, and sometimes had the wrong sign.", "The highest power factor is sought among the dopings of 10¹⁷ to 10²¹ per cm³ that give the coefficient the carriers' own sign, and leave the Fermi level within 0.5 eV of the gap.", "Doping only moves the Fermi level in the static crystal's bands, which is crude at 10²¹ per cm³. Phonon drag and polarons are left out, and whether the crystal can be so doped or so heated isn't calculated.", "The remaining notes are on the crystal's structure and ground state.", "The gap in r²SCAN is typically 20 to 30% too narrow, by our tests."], "values": {"net_doping_per_cm3": [1e+18, 1e+19, 1e+20, 1e+21], "seebeck_coefficient_microvolt_per_K": {"300 K": [-608, -411, -221, -69], "600 K": [-694, -496, -300, -116], "900 K": [-735, -537, -339, -146]}, "seebeck_coefficient_with_scattering_by_density_of_states_microvolt_per_K": {"300 K": [-551, -354, -167, -47], "600 K": [-644, -446, -251, -81], "900 K": [-691, -492, -296, -107]}, "seebeck_coefficient_by_axis_microvolt_per_K": {"a": {"300 K": [null, null, null, null], "600 K": [null, null, null, null], "900 K": [null, null, null, null]}, "b": {"300 K": [-612, -415, -225, -71], "600 K": [-697, -498, -302, -116], "900 K": [-735, -536, -338, -143]}, "c": {"300 K": [-613, -416, -226, -72], "600 K": [-700, -501, -305, -120], "900 K": [-740, -541, -343, -150]}}, "conductivity_over_relaxation_time_1e18_per_ohm_m_s": {"300 K": [0.019, 0.19, 1.9, 16], "600 K": [0.016, 0.16, 1.6, 14], "900 K": [0.014, 0.14, 1.3, 12]}, "conductivity_over_relaxation_time_by_axis_1e18_per_ohm_m_s": {"a": {"300 K": [null, null, null, null], "600 K": [null, null, null, null], "900 K": [null, null, null, null]}, "b": {"300 K": [0.026, 0.26, 2.6, 22], "600 K": [0.023, 0.23, 2.2, 20], "900 K": [0.019, 0.19, 1.9, 16]}, "c": {"300 K": [0.025, 0.25, 2.4, 21], "600 K": [0.022, 0.22, 2.2, 19], "900 K": [0.019, 0.19, 1.8, 16]}}, "fermi_level_above_the_conduction_band_bottom_eV": {"300 K": [-0.12, -0.06, 0.01, 0.13], "600 K": [-0.29, -0.18, -0.05, 0.11], "900 K": [-0.5, -0.32, -0.13, 0.08]}, "conductivity_mass_in_electron_masses": {"300 K": [1.5, 1.5, 1.5, 1.8], "600 K": [1.7, 1.7, 1.8, 2.1], "900 K": [2.1, 2.1, 2.1, 2.4]}, "seebeck_mass_in_electron_masses": {"300 K": [2.4, 2.4, 2.5, 2.4], "600 K": [2.4, 2.4, 2.4, 2.2], "900 K": [2.2, 2.2, 2.2, 2.0]}, "highest_power_factor_over_relaxation_time_1e10_W_per_m_K2_s": {"300 K": 11, "600 K": 21, "900 K": 26}, "doping_at_that_power_factor_per_cm3": {"300 K": 3e+20, "600 K": 5e+20, "900 K": 6e+20}, "seebeck_coefficient_at_that_power_factor_microvolt_per_K": {"300 K": -141, "600 K": -169, "900 K": -184}, "gap_of_these_bands_eV": 4.36}, "structure": {"cell": {"a": 16.006, "b": 7.002, "c": 4.115}, "sites": [["La", "8c", 0.0953, 0.1672, 0], ["C", "4b", 0.25, 0.0358, 0.3905], ["O", "4b", 0.25, 0.1223, 0.1177], ["O", "8c", 0.0568, 0.3325, 0.5013], ["O", "8c", 0.179, 0.4941, 0.0213]], "relaxed_in": "r²SCAN", "starting_structure": "a calculated one from the Materials Project"}, "ground_state": {"method": "r²SCAN", "program": "dft", "energy_above_hull_meV_per_atom": 23, "magnetic_order": "none"}, "notes_on_the_results": {"notes": ["The bands have a gap of 4.36 eV, against a gap of 4.37 eV without spin–orbit coupling. r²SCAN puts empty f bands too low and filled ones too high, so these results would be unreliable if the narrow f bands of La lay near a band edge, which this calculation doesn't tell.", "The sums count the calculated bands' states within 1.2 eV of the band edges, with BoltzTraP2's limit on the Fermi function's argument (fd._FD_XMAX) set to 60. For the second set, our script finds the mean squared velocity at each energy in bins of 0.005 meV, on up to eight randomly shifted k-meshes.", "BoltzTraP2 interpolated the bands from 405 k-points that symmetry leaves distinct, and misses further points near the edges by about 1 meV. The crystal's lattice planes lie up to 16.0 Å apart, so each k-point near a band edge was put on a line of 16 across the zone, at right angles to those planes. As a check, the sums were repeated with lines of half as many, and with a Fourier series that is smoother from one line to the next, each time with other random shifts. That changes the given tables of Seebeck coefficients and conductivities by 2% or less, with a coefficient's size taken as at least 86 μV/K and at most 500. Any that it changes by over 5%, or doesn't give, is null, as is an axis's coefficient wherever its conductivity is. So is any mass or power factor that rests on one, or itself changes by over 10%, or whose best doping isn't settled.", "The remaining notes are on the crystal's structure and ground state.", "The crystal lies 23 meV per atom above another structure of this formula, one from the Materials Project in space group C2/c."]}, "run_times": {"this_property": ["r²SCAN+SOC single point with band energies, 2 runs (16 atoms, 48 k-points): 33 s (bands at 49 k-points) and 2.0 min (bands at 62 k-points) on 16 vCPUs (Intel Xeon).", "r²SCAN+SOC single point with band energies, 2 runs (16 atoms, 48 k-points, bands at 162 k-points): 2.9 to 4.3 min each on 16 vCPUs (Intel Xeon).", "BoltzTraP2, band interpolation and Boltzmann transport, 3 runs (16 atoms, 34 bands): from 40 s (225 irreducible k-points) to 92 s (405 irreducible k-points) on 4 vCPUs (AMD EPYC), summing to 3.1 min.", "Together these used 2.8 vCPU-hours."]}}